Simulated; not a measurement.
{"formula": "Pb5Zr4TiO15", "space_group": "Cm", "property": "point defect", "of": {"defect": "Yb on Pb's site", "site": ["Pb", "2a", -0.0017, 0, 0.408]}, "method": {"name": "HSE06 supercell at one k-point, with the atoms held where r²SCAN left them after a search in PBEsol, and corrected for its size", "program": "VASP 6.6.1, with our DFT code for the band gap and the permittivities, and pydefect 0.10.1 for the correction", "known_error": "Levels of a 4f shell weren't checked against measurement, but in r²SCAN Eu's lay 1.1 and 2.9 eV nearer the valence band, in two crystals, than an empirical model of spectra puts them."}, "notes": ["An electron that might trap itself beside it wasn't sought.", "The remaining notes are on the crystal's structure and ground state.", "In a wide-gap oxide of Ti, V, Nb, Ta, Mo or W, the gap in r²SCAN is typically 0 to 15% below the measured edge of absorption, by our tests.", "With spin–orbit coupling a gap in r²SCAN is usually too narrow, so it needn't be nearer the real one than the gap without."], "caution": "Some of these results are doubtful; see the notes after them.", "structure": {"cell": {"a": 5.959, "b": 5.865, "c": 20.567, "beta": 90.74}, "sites": [["Pb", "2a", 0, 0, 0], ["Pb", "2a", 0.0004, 0, 0.204], ["Pb", "2a", -0.0019, 0, 0.7963], ["Pb", "2a", -0.0017, 0, 0.408], ["Pb", "2a", 0.9945, 0, 0.5936], ["Zr", "2a", 0.4425, 0, 0.704], ["Zr", "2a", 0.4457, 0, 0.315], ["Zr", "2a", 0.4443, 0, 0.9077], ["Zr", "2a", 0.4455, 0, 0.1115], ["Ti", "2a", 0.468, 0, 0.5099], ["O", "2a", 0.3956, 0, 0.6049], ["O", "2a", 0.4003, 0, 0.0126], ["O", "2a", 0.4, 0, 0.421], ["O", "2a", 0.3993, 0, 0.8088], ["O", "2a", 0.402, 0, 0.2165], ["O", "4b", 0.1554, 0.2525, 0.5147], ["O", "4b", 0.1613, 0.2368, 0.7122], ["O", "4b", 0.1637, 0.2364, 0.1196], ["O", "4b", 0.1655, 0.2375, 0.3231], ["O", "4b", 0.1624, 0.2363, 0.9157]], "relaxed_in": "r²SCAN", "starting_structure": "a calculated one from the Materials Project"}, "values": {"stable_charges": null, "transition_levels": null}, "ground_state": {"method": "r²SCAN", "program": "our DFT code", "energy_above_hull_meV_per_atom": 34, "magnetic_order": "none"}, "notes_on_the_results": {"notes": ["Charges from +2 to −2 were calculated, in a supercell of 125 atoms whose images lie 9.3 Å apart. There, at one mean-value k-point, away from Γ, VASP relaxed 26 defect structures with PBEsol, and then, with r²SCAN, the best at each charge that the defect held. A relaxation stops, often at its first step in the second functional, once it is predicted to gain under 4 meV more in the first or 8 meV in the second, and that gain is counted. One that runs out of steps may have up to 50 meV left. The size correction (after Kumagai and Oba) uses a static permittivity of 22 to 62 by axis. Of three sites it is on the one that is lowest at a charge of 0, by 0.13 and 0.26 eV in PBEsol. Its other charges were started only there, and on another site its levels may differ. Of the five sites that Pb has, only three were calculated.", "VASP then ran HSE06 on four of the defect's structures and on the perfect cell, with the atoms held. Those are the states that were stable in r²SCAN or might become so, with any other spin that lay lowest in PBEsol but that neither of the two could hold, and the hybrid hasn't tested any other charge. The valence-band top is the perfect cell's highest level, moved by r²SCAN's step from its k-point to the true top, and the gap of 4.0 eV is HSE06's by our DFT code. These values leave out spin–orbit coupling, which narrows the ground state's gap by 0.20 eV.", "Its levels in HSE06 aren't settled, since not every run finished soundly.", "Counting from the valence-band top, the study from r²SCAN's energies, in the same gap, has (+1/0) at 2.46 eV; (0/−1) at 3.57 eV; (−1/−2) at 3.72 eV.", "These further numbers aren't settled. By HSE06's own states, at +1, 0 and −2, (+1/0) lies 0.98 eV below the conduction-band bottom, and (0/−2) lies 0.27 eV below the conduction-band bottom."]}, "run_times": {"this_property": ["Our DFT code, r²SCAN single point (25 atoms, 32 k-points): 38 s on 4 vCPUs (Intel Xeon Platinum 8259CL).", "Our DFT code, HSE06 single point with band energies (25 atoms, 25 k-points, bands at 4 k-points): 3.2 min on 16 vCPUs (AMD EPYC).", "Our DFT code, r²SCAN single point with band energies (25 atoms, 50 k-points, bands at 4 k-points): 32 s on 4 vCPUs (Intel Xeon 6975P-C).", "Our DFT code, r²SCAN DFPT Γ-point phonons, permittivity and Born charges with their ground state (25 atoms, 32 k-points, further k-points of its own for the field's response): 6.8 min on 4 vCPUs (Intel Xeon 6975P-C).", "pydefect, finite-size charge corrections, 27 runs: 2 to 4 s each on 4 vCPUs, summing to 81 s.", "Its runs, timed or not, include those on the perfect crystal, and the semilocal search for the defect's structures."]}}